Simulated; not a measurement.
{"formula": "Rb2NiRhF6", "space_group": "I4/mmm", "property": "relaxed structure and formation energy", "method": {"name": "r²SCAN+U (U = 2.4 eV on Ni)", "program": "dft", "known_error": "On oxides and halides with a U in our tests, it missed measured formation enthalpies by 0.03 eV per atom and volumes by 1% on average. Its competing phases and elements may have used any of our builds. Put on one zero, their energies agreed within 0.13 meV per atom in nine of ten, but about one magnetic run in fifty ended in another state."}, "notes": ["A learned potential took the relaxation's first steps, and DFT finished it. No distortion of lower symmetry was looked for, except any that an order of spins or orbitals brings, so the crystal may be unstable against one.", "The hull is built from a list of measured and predicted phases of these elements, in the same method. Most of those were relaxed by a learned potential and then loosely by DFT, which in a few left the potential's cell as it was.", "The energies of the metals with a U, and of O₂, F₂ and Cl₂, each have a shift that is fitted to measured formation enthalpies.", "In our tests on fluorides of Cr and Co, the method favoured the metal's higher valence by about 0.2 eV per metal atom, which bears on the energy above the hull.", "A label such as F1 counts that element's sites, in the structure's order.", "The formation energy is relative to bcc Rb, Ni's fitted energy, fcc Rh and F₂'s fitted energy.", "Our list of phases has no other structure of this formula, so none was compared.", "Its gap is called direct or indirect in the zone of the magnetic cell, which is twice as large as the crystal's primitive cell and folds its bands.", "The calculation leaves out spin–orbit coupling, which is strong on Rh, and can change or remove the moments, and with them the order and any gap.", "r²SCAN+U can choose the wrong magnetic order, or give one to a crystal that really has none."], "caution": "Some of these results are doubtful; see the notes after them.", "values": {"formation_energy_eV_per_atom": -2.363, "energy_above_hull_meV_per_atom": 91, "band_gap_eV": 0.94, "gap_is_direct": false, "least_direct_gap_eV": 1.21, "density_g_per_cm3": 5.13, "volume_Å3_per_atom": 14.46, "magnetic_order": "antiferromagnetic", "kind_of_order_is_decided_in_this_method": true, "net_moment_μB_per_formula_unit": 0.0, "dimensions_of_bonding": 3, "is_polar": false, "nearest_neighbours_Å": {"Ni–F": 2.0, "Rh–F": 2.02, "Rb–F": 2.93}, "neighbours": {"Rb": "12 F (8 at 2.93 and 4 at 2.98 Å) [RbF₁₂ cuboctahedron]", "Ni": "6 F (4 at 2.00 and 2 at 2.05 Å) [NiF₆ octahedron]", "Rh": "6 F (2 at 2.02 and 4 at 2.21 Å) [RhF₆ octahedron]", "F1": "1 Rh at 2.02 Å, 1 Ni at 2.05 Å (Rh–F–Ni 180°) and 4 Rb at 2.98 Å", "F2": "1 Ni at 2.00 Å, 1 Rh at 2.21 Å (Ni–F–Rh 180°) and 4 Rb at 2.93 Å"}, "shortest_distances_of_other_pairs_Å": {"Rb–Ni": 3.61, "Rb–Rh": 3.61}, "lowest_mixture_of_other_formulas": [{"formula": "Rb2RhF5", "space_group": "P2_12_12_1", "share_of_atoms": 0.533, "formation_energy_eV_per_atom": -2.515, "structure_is_by_analogy": true}, {"formula": "RbNiF3", "space_group": "P6_3/mmc", "share_of_atoms": 0.333, "formation_energy_eV_per_atom": -2.647, "structure_is_from": "the Materials Project"}, {"formula": "NiF2", "space_group": "P4_2/mnm", "share_of_atoms": 0.1, "formation_energy_eV_per_atom": -2.309, "structure_is_from": "the Materials Project"}, {"formula": "Rh", "share_of_atoms": 0.033}], "energy_above_that_mixture_meV_per_atom": 91}, "structure": {"cell": {"a": 5.955, "c": 8.152}, "sites": [["Rb", "4d", 0, 0.5, 0.25], ["Ni", "2a", 0, 0, 0], ["Rh", "2b", 0, 0, 0.5], ["F", "4e", 0, 0, 0.2518], ["F", "8h", 0.2371, 0.2371, 0]], "relaxed_in": "r²SCAN+U (U = 2.4 eV on Ni)", "before_relaxation": {"source": "a calculated one from the Alexandria database", "space_group": "I4/mmm", "cell": {"a": 6.054, "c": 8.296}, "sites": [["Rb", "4d", 0, 0.5, 0.25], ["Ni", "2a", 0, 0, 0], ["Rh", "2b", 0, 0, 0.5], ["F", "4e", 0, 0, 0.2516], ["F", "8h", 0.2365, 0.2365, 0]]}}, "notes_on_the_results": {"notes": ["Through its 6 F, Ni shares corners with 6 Rh. Through its 6 F, Rh shares corners with 6 Ni. That count leaves out Rb.", "Occupations of the d shells' natural orbitals, out of 1 for each spin, with U = 2.4 eV on Ni: Ni, majority 1.00 × 3, 0.99 × 2 and minority 1.00 × 3, 0.13, 0.09.", "The crystal has moments on Rh, which has no U, and in our tests on such compounds the gap in r²SCAN+U was typically a third of HSE06's."]}, "run_times": {"relaxation_and_ground_state": ["The learned potential PET-OMat, first guess at the structure, which DFT may not use (10 atoms): 7 s on 4 vCPUs (AMD EPYC).", "r²SCAN+U single point, 12 runs: from 10 s (10 atoms, 5×5×5 k-mesh, light settings) to 35 s (20 atoms, 64 k-points, spin-polarised, light settings) on 4 vCPUs (Intel Xeon), summing to 4.7 min.", "r²SCAN+U single point, 2 runs (20 atoms, spin-polarised): 17 s (64 k-points, light settings) and 18 s (150 k-points) on 16 vCPUs (Intel Xeon).", "r²SCAN+U search for the lowest filling of the orbitals (10 atoms, 16 k-points, spin-polarised, light settings): 58 s on 4 vCPUs (Intel Xeon).", "r²SCAN+U relaxation, 2 runs (spin-polarised): 8 s (20 atoms, 64 k-points, 7 steps) and 13 s (10 atoms, 5×5×5 k-mesh, 6 steps) on 16 vCPUs.", "r²SCAN+U single point with band energies, 3 runs (20 atoms, 150 k-points, spin-polarised): from 13 s (bands at 7 k-points) to 33 s (bands at 67 k-points) on 16 vCPUs (Intel Xeon), summing to 63 s.", "Together these used 55 vCPU-minutes."]}}